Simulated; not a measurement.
{"formula": "ZrGe2O6", "space_group": "P-31m", "property": "band gap", "method": {"name": "HSE06, without phonons or spin–orbit coupling, but for the values that name the coupling", "program": "dft"}, "notes": ["HSE06's band edges were sought on its k-mesh, at points where the ground state's bands lie at or near their edges, and where its own levels pointed to a narrower gap. So a place that symmetry doesn't fix is usually taken from those bands, and is only rough.", "Coordinates of k are in the reciprocal axes of the conventional cell."], "structure": {"cell": {"a": 4.871, "c": 4.579}, "sites": [["Zr", "1a", 0, 0, 0], ["Ge", "2d", "1/3", "2/3", 0.5], ["O", "6k", 0.3528, 0, 0.2736]], "relaxed_in": "r²SCAN", "starting_structure": "a calculated one, made by putting other elements into a structure from the Materials Project or the Crystallography Open Database and relaxing it with the learned potential PET-OMat"}, "values": {"band_gap_eV": 5.33, "gap_type": "indirect", "valence_top_at": "near k = (0.25, 0, 0)", "conduction_bottom_at": "M", "least_direct_gap_eV": 5.5, "least_direct_gap_at": "near k = (0.46, 0, 0)", "band_gap_with_spin_orbit_eV": 5.3}, "ground_state": {"method": "r²SCAN", "program": "dft", "energy_above_hull_meV_per_atom": 35, "band_gap_eV": 4.15, "magnetic_order": "none"}, "notes_on_the_results": {"notes": ["The gap with spin–orbit coupling is HSE06's, less the 0.03 eV that the coupling takes from the gap in r²SCAN on this structure."], "on_the_method": {"known_error": "In our tests on crystals other than halides to which it gave 4 to 6 eV, HSE06 missed 14 measured band gaps by 0.4 eV on average, nearly always too narrow, and 28 edges of absorption by as much, either way."}}, "run_times": {"this_property": ["HSE06 single point with band energies (9 atoms, 4×4×4 k-mesh, bands at 5 k-points): 9 s on 16 vCPUs (AMD EPYC).", "r²SCAN+SOC single point with band energies (9 atoms, 5×5×5 k-mesh, with a search for the band edges over many further k-points): 6 s on 16 vCPUs (AMD EPYC).", "Together these used 4.0 vCPU-minutes.", "Of these, the runs added for a study of the band edges with spin–orbit coupling (methods run: r²SCAN+SOC) used 96 vCPU-seconds.", "A calculation may also rest on runs that weren't added for it."]}}